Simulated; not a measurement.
{"formula": "Cu2MnPaO6", "space_group": "P1", "property": "effective masses", "method": {"name": "r²SCAN+U without spin–orbit coupling or phonons, as the bare bands' conductivity masses, averaged over each edge's carriers at 300 K", "program": "The DFT code and BoltzTraP2 26.3.1"}, "notes": ["A carrier's mass is the harmonic mean over directions.", "The distance to the next band is the least at one k-point, among the states within 0.1 eV of the edge.", "The moments are held in their order, which a real crystal may have lost at 300 K. Another order, even of nearly the same energy, can halve or double a heavy mass.", "These masses can depend strongly on the U, and with the same U two codes differed by a quarter in one of our tests. Real carriers in such a crystal may hop as small polarons, which are left out.", "In reality an actinide's 5f bands are much changed by spin–orbit coupling and by correlation, which are left out, so the figures for any edge that is made of them are only a rough guide.", "The remaining notes are on the crystal's structure and ground state.", "Few compounds of Pa have been made, so a missing competing phase is likelier than usual.", "r²SCAN binds monovalent Cu in oxides too weakly against divalent Cu and the metal, by about 0.1 eV for each Cu atom in our test against measurement. So it makes Cu₂O unstable against CuO and Cu, though the real one is stable.", "r²SCAN+U can choose the wrong magnetic order, or give one to a crystal that really has none."], "caution": "Some of these results are doubtful; see the notes after them.", "values": {"electron_mass_mₑ": 10, "electron_masses_by_direction_mₑ": {"at 8° from b": 4.7, "at 17° from the normal to the ab plane": 16, "at 5° from the normal to the bc plane": 44}, "electron_density_of_states_mass_mₑ": 12, "effective_density_of_conduction_states_at_300_K_per_cm3": 1e+21, "distance_to_the_next_conduction_band_of_its_spin_eV": 0.22, "hole_mass_mₑ": 3.3, "hole_masses_by_direction_mₑ": {"at 18° from [1−11]": 1.7, "at 16° from b": 3.5, "at 5° from [10−1]": 26}, "hole_density_of_states_mass_mₑ": 4.4, "effective_density_of_valence_states_at_300_K_per_cm3": 2.3e+20, "distance_to_the_next_valence_band_of_its_spin_eV": 0.21}, "structure": {"cell": {"a": 5.216, "b": 5.232, "c": 5.559, "alpha": 61.87, "beta": 86.43, "gamma": 62.7}, "sites": [["Cu", "1a", 0, 0, 0], ["Cu", "1a", 0.4703, 0.0252, 0.4997], ["Mn", "1a", 0.1958, 0.6027, 0.5994], ["Pa", "1a", 0.6933, 0.6029, 0.1034], ["O", "1a", 0.0929, 0.5354, 0.3031], ["O", "1a", 0.2759, 0.7991, 0.7954], ["O", "1a", 0.4068, 0.7944, 0.3469], ["O", "1a", 0.5877, 0.096, 0.7836], ["O", "1a", 0.764, 0.1125, 0.2831], ["O", "1a", 0.961, 0.4427, 0.8311]], "relaxed_in": "r²SCAN+U (U = 1.7 eV on Mn)", "starting_structure": "a calculated one from the Alexandria database"}, "ground_state": {"method": "r²SCAN+U", "program": "dft", "energy_above_hull_meV_per_atom": 133, "magnetic_order": "antiferromagnetic"}, "notes_on_the_results": {"notes": ["The gap of these bands, 0.85 eV, is well under HSE06's, 2.96, but HSE06 can overstate the gaps of such compounds, so either may be the nearer.", "The magnetic cell is twice as large as the crystal's primitive cell. That folds the bands, so the next band can be the same one, brought from another wavevector.", "The remaining notes are on the crystal's structure and ground state.", "The crystal has moments on Cu, which has no U, and in our tests on such compounds the gap in r²SCAN+U was typically a third of HSE06's."], "on_the_method": {"known_error": "We have no test on magnets or on bands as narrow as its electrons' and holes', whose masses depend strongly on the functional and the U, and whose real carriers often hop as small polarons."}}, "run_times": {"this_property": ["r²SCAN+U single point with band energies, 6 runs (20 atoms, 160 k-points, spin-polarised): from 77 s (bands at 114 k-points) to 5.3 min (bands at 320 k-points) on 16 vCPUs, summing to 18 min.", "BoltzTraP2, band interpolation and Boltzmann transport (20 atoms, 12 bands, 510 irreducible k-points): 10 s on 4 vCPUs (AMD EPYC).", "Together these used 4.9 vCPU-hours."]}}